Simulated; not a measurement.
{"formula": "V2CrIr9", "space_group": "P4/mmm", "property": "Bader charges", "method": {"name": "r²SCAN, with Bader's analysis of the density", "program": "our DFT code", "known_error": "In our tests on over 100 crystals, our DFT code's and VASP's mean charges of an element differed by 0.01 e in the median, and by about 0.3 e at most, in perchlorates, where our DFT code's match a calculation with all the electrons."}, "notes": ["A Bader charge is not an oxidation state: in a salt it's usually smaller, and in an alloy it also counts how the atoms share the space.", "Our own script averages the atoms' charges, and gives any maximum of the density on a bond between two like atoms of a non-metal or metalloid to those atoms.", "Electrons between the atoms, as in an electride, count as an atom's unless the density has a maximum there.", "The values leave out spin–orbit coupling.", "The remaining notes are on the crystal's structure and ground state.", "r²SCAN puts the magnetic metals Cr, Fe and Co too low in energy beside many of their compounds, so one that has been made can seem unstable, most of all where that element is among its competing phases.", "r²SCAN can give a metal moments that are too large, or that the real one lacks, and can choose the wrong order."], "values": {"mean_charges_e": {"V": 1.41, "Cr": 1.15, "Ir": -0.44}, "mean_basin_volumes_Å3": {"V": 8.4, "Cr": 8.8, "Ir": 15.6}}, "structure": {"cell": {"a": 3.811, "c": 11.424}, "sites": [["V", "2g", 0, 0, 0.3317], ["Cr", "1a", 0, 0, 0], ["Ir", "1c", 0.5, 0.5, 0], ["Ir", "2e", 0, 0.5, 0.5], ["Ir", "2h", 0.5, 0.5, 0.3338], ["Ir", "4i", 0, 0.5, 0.1682]], "relaxed_in": "r²SCAN", "starting_structure": "a calculated one from the Alexandria database"}, "ground_state": {"method": "r²SCAN", "program": "our DFT code", "energy_above_hull_meV_per_atom": 19, "magnetic_order": "ferromagnetic"}, "run_times": {"this_property": ["Our DFT code, r²SCAN single point with Bader charges (12 atoms, 648 k-points, spin-polarised): 20 s on 16 vCPUs (AMD EPYC)."]}}